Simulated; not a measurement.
{"material": "amorphous SiO₂/largely crystalline HfO₂ with an oxide layer of 75% Te and 25% La", "family": "dipole layers between amorphous silica and largely crystalline hafnia", "design": {"dopant": "Te", "codopant": "La", "share": 25}, "added_cations_1e14_per_cm2": {"La": 1.81, "Te": 5.44}, "method": "Learned potentials made this structure. NEP89 quenched the two films, and PET-MAD relaxed them, and then, with every mass set to 25 u, melted the middle of the stack at 5000 K, held it at 3200 K for 4.5 ps, cooled it to 1400 K in 9 ps and then to 100 K, and relaxed it. r²SCAN at 500 eV (PAW, Γ point, dipole correction) then relaxed it for up to 12 steps, towards 0.12 eV/Å. Atoms tagged 0 stayed where the potentials put them, and those tagged 2 moved as one body. The undoped stacks' and crystalline oxides' values were calculated beforehand in the DFT code, with the same PAW files. A threshold shift is the vacuum step of a blank, which is the same stack with a layer of HfO₂, less this stack's.", "check_against_measurements": "This method missed its check: for six elements, differences between mean shifts were 0.32 V off, where 0.25 was allowed and predicting no change gives 0.44. That supports a large change's direction, and not its size. The other quantities are unchecked. No measured shift was compared for Te.", "limits": "There is no silicon channel, gate metal or fixed charge, and the layer was put at the interface by hand. The potentials have no explicit long-range electrostatics. PET-MAD's energies favour large dipoles more than r²SCAN's do, so it probably exaggerates differences between layers. The slab's free faces can set its gap. The melt's height is fixed by an assumed volume for each oxide, which the added thickness mostly repeats.", "note": "This is one small glass. Its step scatters from glass to glass by 0.6 to 1.2 V, depending on the layer, so only the mean of many is a prediction. A state's shares are as the DFT code divides it among the atoms, and another division would give other shares.", "zero_of_the_shifts": "The blank only adds HfO₂ to HfO₂, which should shift nothing, yet its vacuum step lies 0.26 ± 0.05 V from that of the stack with no layer, for an unknown cause. So the zero of these shifts is unsure by about that much, and those from the blank were mostly more negative than the measured ones.", "threshold_shift_of_all_cells_V": {"mean": -0.716, "standard_error": 0.081, "cells": 128, "mean_from_the_stack_with_no_layer": -0.451}, "r2SCAN": {"vacuum_step_hafnia_less_silica_eV": -1.177, "slab_gap_eV": 3.415, "highest_filled_state_shares": {"O": 0.75, "Si": 0.01, "Hf": 0.02, "Te": 0.21, "La": 0.01}, "lowest_empty_state_shares": {"O": 0.44, "Si": 0.01, "Hf": 0.03, "Te": 0.5, "La": 0.02}, "threshold_shift_V": -0.052, "largest_force_left_eV_per_angstrom": 0.654, "dopants": {"La": {"effective_coordination_number": 5.49, "oxygen_bond_angstrom": 2.464, "share_of_its_oxygens_on_Si": 0.33, "share_of_its_oxygens_on_Hf": 0.5}, "Te": {"effective_coordination_number": 3.29, "oxygen_bond_angstrom": 1.929, "share_of_its_oxygens_on_Si": 0.48, "share_of_its_oxygens_on_Hf": 0.38}}, "Si_O_Si_bridges": 42, "oxygens_on_one_Si": 12, "O_O_bonds": 0}, "structure_from_the_learned_potentials": {"cell_angstrom": [10.5, 10.5, 30.0], "elements": "O Si O O Si Si O O O O O Si O Si O Si O O Si O O O O Si Si O Si O Si O Si O O O Si Si O O Si O O O Si O Si O Si Si Si O O O Si Si O O O Si O O O O O O O Si O O O O O O O O O Hf Hf O O O O O O O O Hf O O O O O O O Hf O O O O O O Hf Hf O O O O Hf O Hf Hf O O O Hf Hf O O O O Hf O O O Hf O Hf O O O Hf Hf Hf O Hf O Hf O Hf Hf Hf Hf O O Hf O Te O O O Te O O Te O O La O Te O Te O O O Te La O O", "tags": "10000011001001100010110110111100101010111001000100110000111000100000101021221112222212211222121221111221111112211112122111212222222222111122111111111111111111111111111", "positions_angstrom": [[8.997, 9.315, 9.608], [5.124, 1.172, 6.233], [5.323, 3.706, 8.571], [8.865, 1.651, 5.936], [7.66, 2.62, 6.455], [10.136, 1.412, 6.906], [6.754, 10.17, 10.592], [3.518, 0.161, 10.69], [8.237, 4.099, 6.203], [4.528, 6.225, 8.577], [9.888, 9.579, 11.92], [8.641, 9.618, 8.063], [7.549, 8.554, 5.212], [4.159, 10.266, 12.154], [2.921, 3.182, 12.317], [0.167, 6.698, 8.597], [8.772, 8.165, 7.361], [3.753, 8.69, 9.038], [2.744, 9.936, 9.447], [9.89, 0.076, 7.785], [9.644, 3.953, 10.268], [3.094, 10.281, 13.344], [0.75, 8.021, 7.801], [8.626, 8.899, 12.692], [9.276, 1.786, 14.42], [2.434, 0.303, 8.097], [6.36, 8.657, 11.091], [7.643, 10.102, 13.154], [2.237, 3.788, 10.944], [3.347, 4.436, 10.0], [5.025, 7.752, 8.622], [9.002, 6.321, 5.393], [6.052, 2.087, 10.343], [10.246, 2.674, 7.935], [10.201, 10.093, 10.416], [6.013, 2.256, 8.768], [2.429, 7.374, 15.089], [3.163, 4.462, 7.174], [10.374, 2.637, 9.6], [1.215, 4.929, 11.5], [4.987, 8.84, 11.962], [3.552, 1.296, 5.853], [1.809, 5.321, 6.872], [7.624, 1.988, 14.182], [9.44, 5.14, 6.421], [1.423, 5.681, 8.425], [2.34, 0.419, 6.487], [10.183, 5.286, 11.093], [8.935, 7.883, 5.752], [7.305, 10.165, 7.339], [1.225, 9.664, 10.04], [9.326, 5.592, 12.434], [4.047, 4.688, 8.566], [1.264, 8.144, 6.252], [5.156, 1.198, 7.871], [0.493, 4.634, 6.151], [6.17, 7.831, 9.732], [9.248, 6.27, 13.923], [9.871, 1.206, 10.228], [9.471, 5.82, 7.899], [0.996, 1.225, 6.081], [10.416, 8.448, 5.348], [9.23, 7.9, 13.813], [2.024, 6.709, 6.005], [6.22, 2.295, 5.743], [6.49, 9.203, 6.29], [7.465, 2.416, 8.059], [5.609, 8.139, 7.146], [10.252, 6.655, 10.172], [2.268, 9.375, 5.965], [1.433, 2.698, 10.066], [5.518, 10.246, 5.556], [4.4, 5.037, 24.739], [7.938, 3.002, 19.424], [6.885, 10.286, 22.971], [8.36, 3.286, 24.358], [9.604, 6.888, 20.63], [2.339, 8.131, 17.555], [8.273, 7.951, 19.668], [1.635, 3.283, 22.972], [4.403, 8.535, 24.735], [6.882, 3.287, 22.975], [9.607, 3.295, 22.771], [4.403, 1.536, 24.736], [8.36, 5.249, 20.512], [5.77, 5.037, 23.265], [4.36, 10.288, 22.778], [5.354, 9.969, 18.82], [9.712, 2.915, 15.523], [1.635, 6.783, 22.974], [1.96, 1.531, 24.786], [9.655, 1.538, 24.724], [5.642, 4.953, 21.136], [0.522, 5.033, 23.257], [5.2, 3.572, 18.95], [7.214, 8.537, 24.786], [1.96, 5.031, 24.787], [0.219, 1.752, 20.954], [5.803, 6.662, 19.079], [5.011, 1.545, 20.971], [9.822, 9.809, 16.901], [0.525, 8.532, 23.255], [4.356, 6.788, 22.78], [3.2, 5.342, 20.374], [0.612, 6.759, 19.2], [9.802, 1.356, 17.792], [6.79, 4.778, 19.323], [3.268, 8.254, 20.414], [6.789, 8.524, 18.502], [0.525, 1.532, 23.254], [7.216, 1.535, 24.785], [5.669, 8.548, 21.15], [1.278, 9.907, 15.658], [1.537, 8.638, 19.498], [4.185, 3.415, 20.679], [1.96, 8.534, 24.786], [5.025, 1.089, 15.619], [6.884, 6.786, 22.976], [1.638, 10.284, 22.969], [0.977, 6.595, 16.333], [10.067, 7.861, 16.781], [0.397, 8.433, 21.139], [9.653, 5.038, 24.731], [9.504, 3.367, 20.674], [9.655, 8.534, 24.726], [8.361, 6.784, 24.359], [4.355, 3.291, 22.78], [9.608, 6.787, 22.77], [7.213, 5.036, 24.789], [3.106, 3.282, 24.364], [8.361, 10.284, 24.356], [5.772, 1.535, 23.264], [9.611, 10.287, 22.77], [3.107, 10.282, 24.362], [2.219, 1.512, 17.281], [1.557, 4.866, 19.295], [2.611, 0.118, 19.759], [4.602, 6.808, 20.689], [3.107, 6.782, 24.364], [5.773, 8.536, 23.264], [4.386, 10.119, 20.608], [0.114, 3.452, 18.944], [0.336, 4.973, 21.096], [1.11, 1.449, 19.012], [9.284, 0.364, 15.245], [6.998, 1.152, 11.782], [7.603, 7.948, 11.832], [7.92, 9.735, 17.436], [10.476, 5.787, 14.828], [8.878, 2.924, 17.321], [2.567, 2.934, 19.632], [1.772, 5.146, 17.377], [2.898, 8.995, 15.928], [6.49, 7.685, 16.577], [7.204, 1.937, 16.848], [1.917, 1.511, 14.409], [10.379, 1.829, 13.291], [3.495, 4.615, 13.672], [5.301, 0.904, 12.608], [6.392, 5.947, 15.875], [5.309, 4.529, 13.721], [7.825, 5.83, 14.649], [7.257, 5.087, 17.325], [6.846, 0.603, 15.428], [4.363, 1.687, 17.737], [3.042, 3.441, 15.056], [0.402, 9.989, 18.622]]}, "structure_after_r2SCAN": {"cell_angstrom": [10.5, 10.5, 30.0], "elements": "O Si O O Si Si O O O O O Si O Si O Si O O Si O O O O Si Si O Si O Si O Si O O O Si Si O O Si O O O Si O Si O Si Si Si O O O Si Si O O O Si O O O O O O O Si O O O O O O O O O Hf Hf O O O O O O O O Hf O O O O O O O Hf O O O O O O Hf Hf O O O O Hf O Hf Hf O O O Hf Hf O O O O Hf O O O Hf O Hf O O O Hf Hf Hf O Hf O Hf O Hf Hf Hf Hf O O Hf O Te O O O Te O O Te O O La O Te O Te O O O Te La O O", "tags": "10000011001001100010110110111100101010111001000100110000111000100000101021221112222212211222121221111221111112211112122111212222222222111122111111111111111111111111111", "positions_angstrom": [[9.0, 9.313, 9.605], [5.124, 1.172, 6.233], [5.323, 3.706, 8.571], [8.865, 1.651, 5.936], [7.66, 2.62, 6.455], [10.136, 1.412, 6.906], [6.814, 10.215, 10.625], [3.486, 0.11, 10.746], [8.237, 4.099, 6.203], [4.528, 6.225, 8.577], [9.858, 9.661, 11.93], [8.641, 9.618, 8.063], [7.549, 8.554, 5.212], [4.2, 10.244, 12.181], [3.126, 3.165, 12.214], [0.167, 6.698, 8.597], [8.772, 8.165, 7.361], [3.753, 8.69, 9.038], [2.731, 9.928, 9.458], [9.89, 0.076, 7.785], [9.693, 3.962, 10.264], [3.267, 10.219, 13.484], [0.75, 8.021, 7.801], [8.654, 8.934, 12.743], [9.892, 1.71, 14.287], [2.434, 0.303, 8.097], [6.419, 8.686, 11.082], [7.625, 10.106, 13.238], [2.278, 3.718, 10.927], [3.345, 4.436, 9.979], [5.025, 7.752, 8.622], [9.002, 6.321, 5.393], [6.069, 2.102, 10.341], [10.246, 2.674, 7.935], [10.187, 10.119, 10.419], [6.013, 2.256, 8.768], [2.801, 7.582, 14.697], [3.163, 4.462, 7.174], [10.393, 2.635, 9.597], [1.284, 4.868, 11.495], [5.054, 8.847, 11.966], [3.552, 1.296, 5.853], [1.809, 5.321, 6.872], [8.257, 2.018, 14.13], [9.44, 5.14, 6.421], [1.423, 5.681, 8.425], [2.34, 0.419, 6.487], [10.271, 5.279, 11.087], [8.935, 7.883, 5.752], [7.305, 10.165, 7.339], [1.206, 9.672, 10.033], [9.471, 5.622, 12.436], [4.047, 4.688, 8.566], [1.264, 8.144, 6.252], [5.156, 1.198, 7.871], [0.493, 4.634, 6.151], [6.192, 7.878, 9.716], [9.525, 6.313, 13.912], [9.835, 1.226, 10.22], [9.471, 5.82, 7.899], [0.996, 1.225, 6.081], [10.416, 8.448, 5.348], [9.339, 7.934, 13.809], [2.024, 6.709, 6.005], [6.22, 2.295, 5.743], [6.49, 9.203, 6.29], [7.465, 2.416, 8.059], [5.609, 8.139, 7.146], [10.305, 6.656, 10.176], [2.268, 9.375, 5.965], [1.461, 2.651, 10.034], [5.518, 10.246, 5.556], [5.127, 5.099, 24.604], [8.71, 3.091, 19.222], [7.611, 10.347, 22.836], [9.086, 3.348, 24.223], [10.351, 6.937, 20.508], [2.958, 8.203, 17.23], [8.971, 7.943, 19.58], [2.361, 3.344, 22.837], [5.129, 8.596, 24.6], [7.608, 3.349, 22.841], [10.334, 3.356, 22.636], [5.129, 1.598, 24.601], [9.082, 5.271, 20.466], [6.496, 5.099, 23.131], [5.087, 10.35, 22.644], [6.073, 10.064, 18.731], [10.503, 2.75, 15.415], [2.362, 6.844, 22.84], [2.687, 1.592, 24.651], [10.381, 1.6, 24.589], [6.333, 5.028, 21.029], [1.248, 5.095, 23.122], [5.941, 3.611, 18.874], [7.941, 8.599, 24.652], [2.686, 5.092, 24.652], [0.965, 1.819, 20.806], [6.476, 6.697, 18.978], [5.681, 1.608, 20.832], [10.467, 9.85, 16.801], [1.251, 8.594, 23.12], [5.083, 6.85, 22.645], [3.905, 5.409, 20.203], [1.295, 6.788, 19.038], [10.47, 1.417, 17.692], [7.507, 4.85, 19.277], [3.952, 8.332, 20.232], [7.475, 8.584, 18.47], [1.252, 1.594, 23.12], [7.942, 1.597, 24.651], [6.367, 8.61, 21.004], [1.824, 10.168, 15.64], [2.247, 8.632, 19.222], [4.872, 3.492, 20.56], [2.687, 8.596, 24.651], [5.674, 1.329, 15.525], [7.61, 6.847, 22.841], [2.364, 10.345, 22.834], [1.611, 6.654, 16.079], [10.747, 7.925, 16.654], [1.16, 8.467, 20.967], [10.38, 5.1, 24.597], [10.257, 3.442, 20.538], [10.382, 8.596, 24.592], [9.087, 6.846, 24.224], [5.082, 3.353, 22.646], [10.334, 6.849, 22.635], [7.94, 5.097, 24.654], [3.832, 3.344, 24.23], [9.088, 10.346, 24.221], [6.499, 1.597, 23.129], [10.337, 10.348, 22.635], [3.834, 10.344, 24.227], [2.889, 1.774, 17.104], [2.276, 4.918, 19.096], [3.385, 0.209, 19.46], [5.267, 6.878, 20.562], [3.833, 6.844, 24.23], [6.5, 8.598, 23.129], [5.063, 10.176, 20.478], [0.827, 3.518, 18.792], [1.086, 5.028, 20.958], [1.806, 1.503, 18.861], [9.757, 0.275, 15.092], [6.971, 1.214, 11.791], [7.648, 7.988, 11.851], [8.603, 9.768, 17.431], [10.842, 5.898, 14.719], [9.562, 2.985, 17.216], [3.284, 2.993, 19.491], [2.447, 5.257, 17.2], [3.393, 9.171, 15.507], [7.111, 7.744, 16.543], [7.905, 2.041, 16.778], [2.395, 2.002, 14.611], [11.004, 1.776, 13.172], [4.138, 4.731, 13.117], [5.287, 0.944, 12.573], [6.865, 5.994, 15.99], [5.827, 4.084, 13.269], [8.164, 5.777, 14.666], [7.911, 5.16, 17.292], [7.459, 0.683, 15.386], [5.062, 1.699, 17.726], [3.342, 4.169, 14.714], [1.093, 10.05, 18.515]]}, "run_times": ["melt and quench of 2 cells with the learned potential PET-MAD, 64 runs (167 atoms): 2,096 to 5,328 s each on 4 vCPUs (AMD EPYC, Intel Xeon).", "r²SCAN relaxation, 128 runs (167 atoms): 142 to 1,165 s each on 16 vCPUs (AMD EPYC, Intel Xeon).", "HSE06 single point, 4 runs (167 atoms): 651 to 1,505 s each on 16 vCPUs (AMD EPYC, Intel Xeon)."]}